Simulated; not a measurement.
{"formula": "NH4MgPO4·6H2O", "space_group": "Pmn2_1", "property": "doping limits", "method": {"name": "r²SCAN+rVV10 supercells of the charged native defects, at one k-point, corrected for their size, and set against HSE06's band edges", "program": "VASP 6.6.1, with our DFT code for the band edges and the permittivity, and pydefect 0.10.1 for the correction", "known_error": "Where two crystals' limits differed by 0.75 eV or more, the one with the lower value had reached the higher measured carrier density in 26 of 26 p-type pairs, mostly against three oxides, and 36 of 47 n-type ones, and in wide gaps the limits can be too hopeful by 0.7 eV or more."}, "notes": ["A limit is the Fermi level at which the first of these native defects costs nothing, and says nothing of whether a dopant dissolves or is shallow.", "The remaining notes are on the crystal's structure and ground state.", "In a crystal of molecules, the gap in r²SCAN+rVV10 was typically 35 to 45% narrower than by G₀W₀ in our tests."], "values": {"host_band_gap_eV": 6.72, "p_type_limit_above_valence_band_eV": null, "n_type_limit_below_conduction_band_eV": null, "growth_for_these_limits": "the one that needs the least gas"}, "structure": {"cell": {"a": 6.902, "b": 6.049, "c": 11.128}, "sites": [["N", "2a", 0, 0.1217, 0.0003], ["H", "2a", 0, 0.1449, 0.0915], ["H", "2a", 0, 0.2709, 0.9529], ["H", "2a", 0, 0.678, 0.3959], ["H", "2a", 0, 0.7769, 0.5278], ["H", "4b", 0.1205, 0.0275, 0.9803], ["H", "4b", 0.1169, 0.5084, 0.2412], ["H", "4b", 0.1808, 0.877, 0.7166], ["H", "4b", 0.1798, 0.6673, 0.9331], ["H", "4b", 0.202, 0.2953, 0.5544], ["H", "4b", 0.2512, 0.1245, 0.7298], ["Mg", "2a", 0, 0.1289, 0.3613], ["P", "2a", 0, 0.499, 0.733], ["O", "2a", 0, 0.4469, 0.2819], ["O", "2a", 0, 0.5198, 0.8714], ["O", "2a", 0, 0.7314, 0.6752], ["O", "2a", 0, 0.8163, 0.4412], ["O", "4b", 0.1839, 0.3755, 0.6918], ["O", "4b", 0.2062, 0.0304, 0.2411], ["O", "4b", 0.2224, 0.235, 0.4718]], "relaxed_in": "r²SCAN+rVV10", "starting_structure": "a measured one from the Crystallography Open Database"}, "ground_state": {"method": "r²SCAN+rVV10", "program": "our DFT code", "energy_above_hull_meV_per_atom": 0, "magnetic_order": "none"}, "notes_on_the_results": {"notes": ["The limits are from vacancies of N, H, Mg, P and O; the vacancies of whole PO₄ and NH₄ ions; interstitial N, H, Mg, P and O; the antisites O on N, O on H, O on Mg, O on P, N on H, N on Mg, H on O, H on N, Mg on O, Mg on N, P on O, P on H, P on Mg, N on O, H on Mg, H on P and Mg on P. Of the sites of H and O, only three each were calculated. Net charges are in brackets, with any spin. With its electrons paired, each is taken at its usual charges, or, if it has none, at growing charges of both signs, up to one that is too great for it, and beyond 4 only as far as its ions' full charges lead. Unpaired electrons are tried where one of those states has a level for them. A listed state needn't be the defect's stable one anywhere in the gap, and at a high charge may include carriers that the host traps beside it. No molecular ion was calculated as an interstitial. The supercell has 116 atoms, and its images lie 9.2 Å apart. There, at one mean-value k-point, away from Γ, VASP relaxed 217 defect structures with PBEsol, and then, with r²SCAN+rVV10, each defect's best at each charge that it held. A relaxation stops, often at its first step in the second functional, once it is predicted to gain under 4 meV more in the first or 8 meV in the second, and that gain is counted. One that runs out of steps may have up to 50 meV left. The size correction (after Kumagai and Oba) uses a static permittivity of 5.4 to 6.9 by axis.", "Aligned by the mean electrostatic potential, HSE06's valence-band top lies 0.79 eV below r²SCAN+rVV10's, and its conduction-band bottom 0.51 eV above r²SCAN+rVV10's, whose gap is 5.42 eV with the supercell's settings. HSE06 can make a gap this wide too narrow, and both limits too hopeful. In our tests the limits were up to 0.7 eV too hopeful in main-group oxides and nitrides, and the gaps fell shortest in salts, while those of titanates and a tantalate were about right. The chemical potentials are bounded by the crystal's competing phases, calculated in our DFT code with r²SCAN+rVV10 at 0 K, and by H₂, N₂ and O₂ at 1000 K and 1 bar, with free energies from CODATA and the NIST-JANAF tables. Any lower form of its own formula is ignored.", "p-type limit: not settled, since the atoms didn't settle around one form of the O vacancy (2+), the N vacancy (3+), the PO₄ vacancy (3+), interstitial H (+), interstitial Mg (2+), O on N (+), H on N (2+), P on H (4+) and P on Mg (3+), which might pin first. The structures that did settle put it at 1.63 eV or more, counted from the valence-band top into the gap. With the Fermi level at that value, the O vacancy (2+) costs nothing. This is with chemical potentials, counted from the elements at 0 K, of −1.03 eV for N, −0.36 eV for H, −4.52 eV for Mg, −2.52 eV for P and −2.49 eV for O, in equilibrium with N₂ gas at 1000 K and 1 bar, solid H₂O from the Materials Project, solid (NH₄)₂Mg₃(HPO₄)₄·8H₂O from the Materials Project and solid MgHPO₄·3H₂O from the Materials Project. By these energies the crystal can't form from H₂, N₂ and O₂ at 1000 K and 1 bar (−0.71 eV for H, −1.03 eV for N and −1.10 eV for O), so the growth that needs the least of those gases is taken, whether or not it is the best. For p-type doping it is usually the worst.", "In that growth, with the Fermi level at the valence-band top, the formation energies, in the order in which the donors would pin it, are −3.26 eV for the O vacancy (2+), −1.22 eV for H on O (+), 0.74 eV for N on H (2+), 0.40 eV for the O vacancy (+, spin 1/2), 2.80 eV for O on H (2+, spin 1/2), 1.40 eV for P on O (+), 3.05 eV for interstitial N (+), 3.13 eV for O on H (+) and 13.26 eV for O on P (+). For the N vacancy (+), a lower form of interstitial N (+), interstitial N (3+), interstitial N (2+), interstitial P (5+), a lower form of O on H (+), O on H (3+), O on Mg (2+), a lower form of N on H (2+), N on H (4+), N on H (+), N on Mg (+), Mg on O (2+), Mg on O (4+), Mg on N (+), Mg on N (3+), Mg on N (5+), a lower form of P on O (+), P on O (3+), P on O (5+) and P on O (6+) there is only a rough estimate from PBEsol, by which each would pin the Fermi level later. Around the O vacancy (2+), one H atom nearby moves 1.0 Å away from the site, and then has 1 O at 0.97 Å, while 2 other H atoms move 0.5 to 0.7 Å.", "n-type limit: not settled, since the atoms didn't settle around one form of the H vacancy (−), which might pin first. The structures that did settle put it at 2.41 eV or more, counted from the conduction-band bottom into the gap. With the Fermi level at that value, the NH₄ vacancy (−) costs nothing. This is with chemical potentials, counted from the elements at 0 K, of −1.03 eV for N, −0.36 eV for H, −4.44 eV for Mg, −2.60 eV for P and −2.49 eV for O, in equilibrium with N₂ gas at 1000 K and 1 bar, solid H₂O from the Materials Project, solid Mg₃(PO₄)₂·8H₂O from the Materials Project and solid MgHPO₄·3H₂O from the Materials Project. By these energies the crystal can't form from H₂, N₂ and O₂ at 1000 K and 1 bar (−0.71 eV for H, −1.03 eV for N and −1.10 eV for O), so the growth that needs the least of those gases is taken, whether or not it is the best. For p-type doping it is usually the worst.", "In that growth, with the Fermi level at the conduction-band bottom, the formation energies, in the order in which the acceptors would pin it, are −2.41 eV for the NH₄ vacancy (−), −1.79 eV for the H vacancy (−), −1.26 eV for N on O (−), −1.06 eV for H on Mg (−), 0.15 eV for interstitial H (−), 1.70 eV for interstitial N (−) and 2.28 eV for P on O (−). For the N vacancy (3−), the N vacancy (−), the Mg vacancy (2−), the P vacancy (5−), interstitial O (2−), a lower form of interstitial N (−), interstitial N (3−), a lower form of interstitial H (−), O on H (−), O on H (3−), O on Mg (2−), O on Mg (4−), O on P (−), O on P (3−), O on P (5−), N on H (2−), N on Mg (−), N on Mg (3−), N on Mg (5−), a lower form of H on Mg (−), H on P (4−), Mg on O (2−), Mg on O (4−), Mg on N (−), Mg on N (3−) and Mg on P (3−) there is only a rough estimate from PBEsol, by which each would pin the Fermi level later. Around the NH₄ vacancy (−), its 5 nearest O (at first 2.79 to 3.06 Å away) move about 0.15 Å outwards, counted from where the ion's middle was.", "O on Mg (4+), O on Mg (3+), O on P (3+), O on P (2+), N on Mg (3+), N on Mg (2+) and P on O (7+) are left out, since each doesn't hold that charge here, and takes electrons from the valence band or from distant atoms. O on P (7−), O on P (6−), N on H (4−), N on H (3−), P on O (3−) and P on O (2−) are left out, since each doesn't hold that charge here, and gives electrons to the conduction band or to distant atoms. Whether a defect holds a charge was tested only in PBEsol or r²SCAN, so a state that is left out might be held with the Fermi level between r²SCAN's band edge and HSE06's."]}, "run_times": {"this_property": ["Our DFT code, r²SCAN single point (58 atoms, 24 k-points): 25 s on 4 vCPUs (AMD EPYC).", "Our DFT code, r²SCAN single point (58 atoms, 90 k-points): 10 s on 16 vCPUs (AMD EPYC).", "Our DFT code, r²SCAN single point with band energies, 3 runs (58 atoms): from 16 s (24 k-points, bands at 58 k-points) to 25 s (75 k-points, bands at 4 k-points) on 16 vCPUs, summing to 64 s.", "Our DFT code, HSE06 single point with band energies (58 atoms, 18 k-points, bands at 1 k-point): 94 s on 16 vCPUs (AMD EPYC).", "Our DFT code, r²SCAN DFPT Γ-point phonons, permittivity and Born charges with their ground state (58 atoms, 24 k-points, further k-points of its own for the field's response): 4.7 min on 16 vCPUs (Intel Xeon).", "pydefect, finite-size charge corrections, 240 runs: 2 to 3 s each on 4 vCPUs, summing to 8.6 min.", "Our DFT code, r²SCAN DFPT permittivity and Born charges with their ground state (58 atoms, 24 k-points, further k-points of its own for the field's response): 18 s on 16 vCPUs (AMD EPYC).", "Our DFT code, RPA@r²SCAN dielectric matrix at one q-point with its ground state (58 atoms, 2 k-points, 1,938 empty bands, 150 eV screening cutoff): 2.3 min on 16 vCPUs (Intel Xeon).", "Our DFT code, DD-RSH-CAM single point (58 atoms, 18 k-points): 3.1 min on 16 vCPUs (AMD EPYC).", "Our DFT code, DD-RSH-CAM's screened stand-in single point with band energies (58 atoms, 18 k-points, bands at 1 k-point): 4.5 min on 16 vCPUs (Intel Xeon).", "Its runs, timed or not, include those on the perfect crystal, and any on an element, but not those behind its hull of competing phases."]}}